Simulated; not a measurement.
{"formula": "HgTe", "space_group": "P6_3mc", "property": "relaxed structure and formation energy", "method": {"name": "r²SCAN+rVV10", "program": "our DFT code"}, "notes": ["A learned potential took the relaxation's first steps, and DFT finished it. No distortion of lower symmetry was looked for, except any that an order of spins or orbitals brings, so the crystal may be unstable against one.", "The values with spin–orbit coupling rest on a further run, with no atom moved. All the others leave it out. In our tests on six compounds, our DFT code and VASP differed by 0.01 eV per atom on average in the coupling's effect on the formation energy.", "The hull is built from a list of measured and predicted phases of these elements, in the same method. Most of those were relaxed by a learned potential and then loosely by DFT, which in a few left the potential's cell as it was."], "caution": "Some of these results are doubtful; see the notes after them.", "values": {"formation_energy_eV_per_atom": -0.154, "energy_above_hull_meV_per_atom": 8, "cohesive_energy_eV_per_atom": 1.78, "band_gap_eV": 0.0, "states_at_fermi_level_per_eV_per_atom": 0.004, "unenhanced_sommerfeld_coefficient_mJ_per_K2_per_mol_of_atoms": 0.01, "density_g_per_cm3": 7.84, "volume_Å3_per_atom": 34.78, "magnetic_order": "none", "formation_energy_with_spin_orbit_eV_per_atom": -0.17, "band_gap_with_spin_orbit_eV": 0.0, "states_at_fermi_level_with_spin_orbit_per_eV_per_atom": 0.0, "dimensions_of_bonding": 3, "is_polar": true, "nearest_neighbours_Å": {"Hg–Te": 2.83}, "neighbours": {"Hg": "4 Te at 2.83 Å [HgTe₄ tetrahedron]", "Te": "4 Hg at 2.83 Å"}, "lowest_mixture_of_other_formulas": [{"formula": "Hg5Te", "space_group": "Cmmm", "share_of_atoms": 0.6, "formation_energy_eV_per_atom": -0.007, "structure_is_from": "Alexandria"}, {"formula": "Te", "share_of_atoms": 0.4}], "energy_above_that_mixture_meV_per_atom": -149}, "measured": ["Measured on HgTe (zincblende, F-43m): band gap 0.0 eV (298 K, zero-gap, direct).", "Measured on HgTe (F-43m): band gap 0 eV (a semimetal, at an unstated temperature).", "Measured on HgTe (phase not stated): band gap 0.0 eV (zero-gap material).", "Measured on HgTe (F-43m): cohesive energy 1.53 eV per atom (heats of formation).", "Measured on HgTe (F-43m): cohesive energy 295 kJ/mol, or 1.53 eV per atom (heats of formation).", "Measured on HgTe (F-43m): cohesive energy 295 kJ/mol (heats of formation).", "Measured on HgTe (zincblende, F-43m): density 8.12 g/cm³ (300 K).", "Measured on HgTe (F-43m): density 8.2 g/cm³ (300 K).", "Measured on HgTe (F-43m): density 8.079 g/cm³ (single crystal, 290 K).", "Measured on HgTe (F-43m): formation enthalpy -7.6 kcal/mol (298 K).", "Measured on HgTe (F-43m): formation enthalpy -33.89 kJ/mol.", "Measured on HgTe (F-43m): volume 34.01 Å³/atom (diffraction).", "Measured on HgTe (F-43m): volume 33.70 Å³/atom (diffraction)."], "structure": {"cell": {"a": 4.606, "c": 7.571}, "sites": [["Hg", "2b", "1/3", "2/3", 0], ["Te", "2b", "1/3", "2/3", 0.3741]], "relaxed_in": "r²SCAN+rVV10", "before_relaxation": {"source": "a calculated one from the Alexandria database", "space_group": "P6_3mc", "cell": {"a": 4.695, "c": 7.709}, "sites": [["Hg", "2b", "1/3", "2/3", 0], ["Te", "2b", "1/3", "2/3", 0.3744]]}}, "notes_on_the_results": {"notes": ["The states at the Fermi level are averaged over about 0.1 eV. The mesh of k-points doesn't resolve so few, so they and the Sommerfeld coefficient are only rough.", "Through its 4 Te, Hg shares corners with 12 Hg (Hg–Te–Hg 109 to 110°).", "The formation energy is relative to solid Hg and trigonal Te.", "The crystal lies 8 meV per atom above another structure of this formula, a measured one (COD 1537778) in space group F-43m. That structure has a formation energy of −0.161 eV per atom and 34.8 Å³ per atom, and is listed with 2 atoms in its primitive cell. On its own mesh of k-points, that structure's gap is zero in r²SCAN+rVV10.", "The relaxed crystal is itself among the listed phases, one built by analogy with a form of CdTe.", "No lower state came from starting with parallel spins.", "Any gap is under 0.05 eV, as the valence and conduction bands touch or nearly do.", "With spin–orbit coupling any gap is at most 0.04 eV.", "Its bands, in r²SCAN+rVV10, touch or overlap only slightly, and that functional can close a real gap."], "on_the_method": {"known_error": "On compounds with a large volume per atom in our tests, it missed measured formation enthalpies by 0.06 eV per atom and volumes by 1.7% on average. Its competing phases and elements may have used any of our builds. Put on one zero, their energies agreed within 0.13 meV per atom in nine of ten, but about one magnetic run in fifty ended in another state."}}, "run_times": {"relaxation_and_ground_state": ["The learned potential PET-MAD, first guess at the structure, which DFT may not use (4 atoms): 13 s on 4 vCPUs (AMD EPYC).", "Our DFT code, r²SCAN+rVV10 single point, 4 runs (4 atoms): from 8 s (75 k-points, spin-polarised) to 11 s (320 k-points, spin-polarised, light settings) on 4 vCPUs (AMD EPYC), summing to 38 s.", "Our DFT code, r²SCAN+rVV10 relaxation (4 atoms, 320 k-points, 5 steps): 13 s on 4 vCPUs (AMD EPYC).", "Our DFT code, r²SCAN+rVV10 relaxation (4 atoms, 2,025 k-points, 4 steps): 15 s on 16 vCPUs (AMD EPYC).", "Our DFT code, r²SCAN+rVV10 single point with band energies, 2 runs (4 atoms, 486 k-points): 9 s (bands at 3 k-points) and 22 s (bands at 138 k-points) on 4 vCPUs (AMD EPYC).", "Our DFT code, r²SCAN+rVV10 single point with band energies (4 atoms, 486 k-points, bands at 424 k-points): 10 s on 16 vCPUs (AMD EPYC).", "Our DFT code, r²SCAN+rVV10 single point with density of states (4 atoms, 1,352 k-points): 27 s on 4 vCPUs (AMD EPYC).", "Our DFT code, r²SCAN+rVV10+SOC single point with density of states (4 atoms, 1,352 k-points): 52 s on 16 vCPUs (AMD EPYC).", "Our DFT code, r²SCAN+rVV10+SOC single point with band energies (4 atoms, 1,352 k-points, bands at 9 k-points): 16 s on 16 vCPUs (AMD EPYC).", "Together these used 33 vCPU-minutes."]}}